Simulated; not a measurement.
{"step": "CH2NC(CH3)NC* → CH3CNCH2* + CN*", "face": "δ-Ni₂Si(100)", "about": "Part of a network of reactions for the thermal atomic layer deposition of Ni2Si on itself. The slab was cut from the crystal at rev-vdW-DF2's lattice (a = 5.016, b = 3.715, c = 7.040 Å), and is 6.9 Å thick, with its lowest 44% of atoms held and Ni outermost. In rev-vdW-DF2 it had the lowest surface energy, by only 1 to 3%, of 57 endings of 9 low-index faces that aren't polar, each in its smallest cell, at chemical potentials midway between those of the film's equilibria with its two neighbouring solids. In rev-vdW-DF2's tests of this slab with Cl, CO and an adatom, a finer k-mesh than the energies' moved an energy of adsorption by up to 0.007 eV (0.5%), a wider cell (where the site was the same) by 0.009 eV (0.7%), and more held layers by 0.07 eV (5.0%), where the percentages are of those energies' mean size. The film is taken to be this form of the crystal, though it may grow in another, or be amorphous.", "method": "Plane-wave PAW DFT in our DFT code. rev-vdW-DF2 made the structures and vibrations, from starts that learned potentials proposed, and r²SCAN+rVV10, optB88-vdW and RPBE are single points on those structures. optB88-vdW is close kin to rev-vdW-DF2, so their agreement shows little, and RPBE has no dispersion, so it binds large fragments too weakly. A star marks what is adsorbed. Each fragment is alone in its cell on a clean face, where a film that grows is crowded and rough. Energies are electronic, with no zero-point energy unless they say so. The slab is Ni48Si24, with its lowest 32 atoms held, in a cell of 1.05 nm² by 25 Å, with a dipole correction. Its k-mesh is 2×2 shifted for structures and 3×3 for energies, which are extrapolated from a Gaussian smearing of 0.2 eV. Each energy had a search for lower electronic states. rev-vdW-DF2's also tested for a magnet, and the other methods have spin only where it found one. Wavenumbers are with the slab held still, so by the reduced mass the stretch of a bond to one of its atoms is too low, by up to about half where that atom is much the lighter. Reactants and products are each at their lowest found, and apart, from runs that aren't among those timed here. Atoms count as bonded within 1.22 times the sum of their covalent radii plus 0.1 Å, and hollows of different stacking aren't told apart.", "search": "The learned potential PET-MAD began 18 scans and 40 guesses with the bonds half made, and refined the lowest, which it also tried at 24 other places. Another learned potential climbed from 32 copies of the lowest tops. DFT tried 4 of the lowest paths, and a lower one may exist. Moves between sites and conformers are taken to be faster than the step. One calculator jumped between all these structures, which is the likely cause of any warning on its trajectory's energy.", "known_errors": ["Against 15 barriers of small molecules on Ru, Rh, Ir and NiAl, derived from measurements (three are those of functionals that match molecular beams, one of them RPBE), the mean absolute error was 0.41 eV (46% of the mean size) in rev-vdW-DF2, 0.50 (55%) in r²SCAN+rVV10, 0.35 (39%) in optB88-vdW and 0.16 (18%) in RPBE. On average rev-vdW-DF2 put the 7 from the gas 0.56 eV (77%) too low, the 5 splittings on the surface 0.29 eV (31%) too low and the 3 recombinations 0.28 eV (22%) too high. In rev-vdW-DF2, 29 differences between them of over 0.2 eV (0.87 on average) were 58% off, and 86% had the right sign. So rev-vdW-DF2 missed our pass mark (0.2 eV and 25%, with differences under 50% off and 85% right in sign). RPBE met it. Trends between faces are barely tested. No measured case had a halogen, a precursor or a large ligand, or was on Mo or a silicide.", "A random 162 steps were searched again on PET-MAD alone, about three times as hard and from another seed. In rev-vdW-DF2 its top was over 0.1 eV lower (about 14% of a typical barrier) in 24, and that much higher in 11. Only 10 of the lower ones were converged saddles that lead to the products, and those were at most 0.5 eV lower.", "As a test of the program alone, VASP made r²SCAN+rVV10 single points on the same structures for 1099 steps of smaller fragments without spin. Its barriers differed from our DFT code's by a mean 0.004 eV (0.6% of their mean size), and by at most 0.03."], "outcome": "The top is a saddle that was converged on DFT's forces, with a negative curvature along its mode. DFT relaxations from its two sides gave the structures before and after it. Those could stop at 0.05 eV/Å, so either may be a shelf and no true minimum.", "top_above_the_reactants_eV": {"rev-vdW-DF2": 0.66, "r²SCAN+rVV10": 0.68, "optB88-vdW": 0.65, "RPBE": 0.72, "range": "0.07 eV, 10% of their mean size (0.03 eV without RPBE)"}, "reaction_energy_eV": {"rev-vdW-DF2": -0.4, "r²SCAN+rVV10": -0.54, "optB88-vdW": -0.39, "RPBE": -0.45, "range": "0.15 eV, 34% of their mean size (0.15 eV without RPBE)", "signs": "agree"}, "rates": {"about": "By transition-state theory, at kT/h over the highest in free energy of the top and the two sides, with no tunnelling, diffusion or count of equivalent paths. Where two fragments meet, a constant is per site, and is to be multiplied by both coverages. The adsorbate's atoms vibrate harmonically on a rigid slab, with imaginary modes and those under 50 cm⁻¹ raised to that, which understates the entropy of what is loosely bound.", "°C": [200, 300, 400], "forward": {"rev-vdW-DF2_zero_point_change_to_the_top_eV": -0.07, "rev-vdW-DF2_prefactor_over_the_top_at_300_°C_per_s": "6.5e+12", "log10_rate_constant_per_s": {"rev-vdW-DF2": [6.5, 7.7, 8.5], "r²SCAN+rVV10": [6.3, 7.5, 8.4], "optB88-vdW": [6.6, 7.8, 8.6], "RPBE": [5.9, 7.2, 8.1], "range": [0.7, 0.6, 0.5], "range_without_RPBE": [0.3, 0.3, 0.2]}}, "backward": {"rev-vdW-DF2_zero_point_change_to_the_top_eV": -0.01, "rev-vdW-DF2_prefactor_over_the_top_at_300_°C_per_s": "1.0e+12", "log10_rate_constant_per_s": {"rev-vdW-DF2": [0.8, 2.7, 4.1], "r²SCAN+rVV10": [-0.8, 1.4, 3.0], "optB88-vdW": [1.1, 3.0, 4.3], "RPBE": [-0.3, 1.9, 3.4], "range": [1.9, 1.6, 1.3], "range_without_RPBE": [1.9, 1.6, 1.3]}}}, "in_rev-vdW-DF2": {"apart": {"CH2NC(CH3)NC*": "C to 1 Ni (×3); N to 1 Ni", "CH3CNCH2*": "C to 1 Ni (×2); N to 1 Ni", "CN*": "C to 1 Ni; N to 1 Ni"}, "along_the_path": {"before": {"eV_against_the_top_on_the_structures_mesh": -0.7, "parting_N2–C3_Å": 1.4, "bonded": "C to 2 Ni; N to 1 Ni (×2); C to 1 Ni"}, "top": {"eV_against_the_top_on_the_structures_mesh": 0.0, "parting_N2–C3_Å": 2.07, "bonded": "C to 2 Ni; N to 1 Ni (×2); C to 1 Ni (×2)"}, "after": {"eV_against_the_top_on_the_structures_mesh": -0.36, "parting_N2–C3_Å": 3.3, "bonded": "C to 2 Ni; N to 1 Ni; C to 1 Ni (×2)"}}, "at_the_top": {"bonds_to_the_slab_Å": {"C1–Ni(s)": [1.85, 2.08], "N2–Ni(s)": [2.24], "C3–Ni(s)": [1.95], "N8–Ni(s)": [2.02], "C9–Ni(s)": [2.02]}, "own_bonds_Å": {"C1–N2": 1.21, "C3–C4": 1.48, "C3–N8": 1.27, "N8–C9": 1.4}, "bader_charge_e": -0.63, "bader_charges_e": {"C1": 0.53, "N2": -1.21, "C3": 0.62, "C4": 0.09, "N8": -1.21, "C9": 0.28}, "work_function_eV": {"clean": 4.95, "with_it": 4.51}, "d_band_centre_of_the_bonded_atoms_when_clean_eV": -1.48, "largest_move_of_a_slab_atom_Å": 0.46, "wavenumbers_cm-1": "312i 89 118 137 173 216 231 245 295 327 331 384 401 440 463 629 797 900 972 1031 1110 1156 1342 1395 1399 1426 1620 1826 2948 2949 3019 3046 3054", "structure_Å": "C1 0.00 0.00 1.21; N2 -0.90 -0.35 1.93; C3 -2.81 0.44 1.90; C4 -3.42 -0.48 2.88; H5 -3.33 -1.52 2.54; H6 -2.94 -0.38 3.87; H7 -4.49 -0.23 2.96; N8 -2.73 1.71 1.86; C9 -1.76 2.68 1.60; H10 -2.10 3.68 1.91; H11 -0.77 2.39 1.96; Ni(s) 0.97 0.32 -0.33; Ni(s) -0.75 -1.57 0.06; Ni(s) -3.38 0.95 0.11; Ni(s) -1.72 2.84 -0.42"}}, "run_times": ["a search for a fragment's poses with the learned potential PET-MAD (83 atoms): 621 s on 16 vCPUs (Intel Xeon).", "a search for a step's saddles with the learned potential PET-MAD (83 atoms): 464 s on 16 vCPUs (Intel Xeon).", "rev-vdW-DF2 search for a saddle and its ends in our DFT code, with the learned potential PET-MAD choosing the steps, 2 runs (83 atoms): 362 to 1,136 s each on 16 vCPUs (AMD EPYC).", "rev-vdW-DF2 relaxation of a slab in our DFT code (72 atoms): 23 s on 16 vCPUs (AMD EPYC).", "rev-vdW-DF2 single point on a slab in our DFT code, with a search for lower electronic states, 3 runs (72 to 83 atoms): 17 to 535 s each on 16 vCPUs (AMD EPYC).", "r²SCAN+rVV10 single point on a slab in our DFT code, with a search for lower electronic states, 2 runs (72 to 83 atoms): 100 to 175 s each on 16 vCPUs (AMD EPYC).", "optB88-vdW single point on a slab in our DFT code, with a search for lower electronic states, 2 runs (72 to 83 atoms): 37 to 84 s each on 16 vCPUs (AMD EPYC, Intel Xeon).", "RPBE single point on a slab in our DFT code, with a search for lower electronic states, 2 runs (72 to 83 atoms): 30 to 108 s each on 16 vCPUs (AMD EPYC, Intel Xeon).", "searches for saddles and their ends with a learned potential, and not DFT (83 atoms): 17 s on one shared H100.", "rev-vdW-DF2 force constants of an adsorbate by finite differences in our DFT code, 2 runs (83 atoms): 512 to 925 s each on 16 vCPUs (AMD EPYC, Intel Xeon)."]}